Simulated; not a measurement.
{"formula": "Hf3RhIr2Al3", "space_group": "P-62m", "property": "relaxed structure and formation energy", "method": {"name": "r²SCAN", "program": "dft", "known_error": "On alloys and other crystals with few anions or none in our tests, it missed measured formation enthalpies by 0.05 eV per atom and volumes by 1.5% on average. Its competing phases and elements may have used one too. Put on one zero, their energies agreed within 0.13 meV per atom in nine of ten, but about one magnetic run in fifty ended in another state."}, "notes": ["DFT took every step of the relaxation. No distortion of lower symmetry was looked for, except any that an order of spins or orbitals brings, so the crystal may be unstable against one.", "The values with spin–orbit coupling rest on a further run, with no atom moved. All the others leave it out.", "The hull is built from a list of measured and predicted phases of these elements, in the same method. Most of those were relaxed by a learned potential and then loosely by DFT, which in a few left the potential's cell as it was.", "In our tests the cohesive energies of 22 transition metals missed by 0.4 eV per atom on average, and a compound carries its elements' errors in proportion.", "The states at the Fermi level are averaged over about 0.1 eV.", "The formation energy is relative to hcp Hf, fcc Rh, fcc Ir and fcc Al.", "Our list of phases has no other structure of this formula, so none was compared."], "caution": "Some of these results are doubtful; see the notes after them.", "structure": {"cell": {"a": 7.197, "c": 3.391}, "sites": [["Hf", "3f", 0.4033, 0, 0], ["Rh", "1a", 0, 0, 0], ["Ir", "2d", "1/3", "2/3", 0.5], ["Al", "3g", 0.7404, 0, 0.5]], "relaxed_in": "r²SCAN", "before_relaxation": {"source": "a calculated one from the Open Quantum Materials Database", "space_group": "P-62m", "cell": {"a": 7.222, "c": 3.415}, "sites": [["Hf", "3f", 0.4011, 0, 0], ["Rh", "1a", 0, 0, 0], ["Ir", "2d", "1/3", "2/3", 0.5], ["Al", "3g", 0.738, 0, 0.5]]}}, "values": {"formation_energy_eV_per_atom": -0.981, "energy_above_hull_meV_per_atom": 1, "cohesive_energy_eV_per_atom": 6.49, "band_gap_eV": 0.0, "states_at_fermi_level_per_eV_per_atom": 0.45, "unenhanced_sommerfeld_coefficient_mJ_per_K2_per_mol_of_atoms": 1.05, "density_g_per_cm3": 12.05, "volume_Å3_per_atom": 16.9, "magnetic_order": "none", "formation_energy_with_spin_orbit_eV_per_atom": -0.985, "band_gap_with_spin_orbit_eV": 0.0, "states_at_fermi_level_with_spin_orbit_per_eV_per_atom": 0.45, "dimensions_of_bonding": 3, "is_polar": false, "nearest_neighbours_Å": {"Rh–Al": 2.52, "Ir–Al": 2.7, "Hf–Ir": 2.77}, "neighbours": {"Hf": "4 Ir at 2.77 Å, 1 Rh at 2.90 Å, 6 Al (2 at 2.96 and 4 at 3.06 Å) and 2 Hf at 3.39 Å", "Rh": "6 Al at 2.52 Å and 3 Hf at 2.90 Å", "Ir": "3 Al at 2.70 Å and 6 Hf at 2.77 Å", "Al": "2 Rh at 2.52 Å, 2 Ir at 2.70 Å and 6 Hf (2 at 2.96 and 4 at 3.06 Å)"}, "shortest_distances_of_other_pairs_Å": {"Al–Al": 3.24, "Rh–Rh": 3.39, "Ir–Ir": 3.39}, "lowest_mixture_of_other_formulas": [{"formula": "HfIrAl", "space_group": "Pnma", "share_of_atoms": 0.667, "formation_energy_eV_per_atom": -1.016, "structure_is_from": "OQMD"}, {"formula": "HfRhAl", "space_group": "Pnma", "share_of_atoms": 0.333, "formation_energy_eV_per_atom": -0.913, "structure_is_from": "our own calculations"}], "energy_above_that_mixture_meV_per_atom": 1}, "notes_on_the_results": {"notes": ["Started from a learned potential's guess instead, DFT relaxes the crystal into another form, which isn't clearly lower.", "No lower state came from starting with parallel spins."]}, "run_times": {"relaxation_and_ground_state": ["The learned potential PET-MAD, first guess at the structure, which DFT may not use (9 atoms): 15 s on 4 vCPUs (AMD EPYC).", "r²SCAN single point, 14 runs: from 13 s (9 atoms, 275 k-points, light settings) to 2.0 min (18 atoms, 150 k-points, spin-polarised, light settings) on 4 vCPUs, summing to 8.5 min.", "r²SCAN single point, 3 runs (18 atoms, spin-polarised): from 38 s (198 k-points, light settings) to 61 s (216 k-points, light settings) on 16 vCPUs (AMD EPYC), summing to 2.5 min.", "r²SCAN relaxation, 2 runs (9 atoms): 17 s (300 k-points, spin-polarised, 5 steps) and 18 s (686 k-points, 6 steps) on 16 vCPUs (AMD EPYC).", "r²SCAN relaxation, 2 runs (9 atoms): 18 s (128 k-points, 4 steps) and 31 s (297 k-points, 5 steps) on 4 vCPUs (AMD EPYC).", "r²SCAN single point with band energies (9 atoms, 432 k-points, bands at 140 k-points): 14 s on 16 vCPUs (AMD EPYC).", "r²SCAN single point with density of states (9 atoms, 144 k-points, 1,152-point k-mesh for the density of states): 28 s on 4 vCPUs (AMD EPYC).", "r²SCAN+SOC single point with density of states (9 atoms, 144 k-points, 1,152-point k-mesh for the density of states): 29 s on 16 vCPUs (AMD EPYC).", "Together these used 1.7 vCPU-hours."]}}